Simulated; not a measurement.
{"formula": "Ca2MnVO7", "space_group": "Cm", "property": "piezoelectric response", "method": {"name": "r²SCAN+U (U = 1.7 eV on Mn and 1 eV on V), from the Berry phases and stresses of strained cells, the Born charges and the vibrations at Γ, at 0 K, with those charges from Berry phases, and with the electronic permittivity in HSE06, in its magnetic order", "program": "dft", "known_error": "In our tests of r²SCAN on three crystals like wurtzite, d₃₃ was 2 to 20% from the measured one, and a soft crystal's coefficients, or those whose electrons' and atoms' parts largely cancel, can be much further off; none of those tests was on a magnet."}, "notes": ["Perturbation theory here doesn't take r²SCAN with spin, so the electronic permittivity, on which k² and g rest in part, is HSE06's. In our tests HSE06's electronic permittivity was 5% below the measured one in MnO, and 7 to 25% below PBEsol+U's in four oxides.", "The coefficients are the independent ones of one domain, in Voigt's notation, with x along a and y in the plane of a and b. e is for a held strain, and d for a free crystal. Both change sign in the inverted crystal.", "The remaining notes are on the crystal's structure and ground state.", "In our tests on oxides, the gap in r²SCAN with a U missed measured ones by 0.5 eV on average, and was about as often too wide as too narrow.", "r²SCAN+U can choose the wrong magnetic order, or give one to a crystal that really has none."], "values": {"largest_longitudinal_e_C_per_m2": 0.79, "largest_longitudinal_d_pC_per_N": 8.2, "largest_shear_d_pC_per_N": 10.1, "size_of_hydrostatic_d_pC_per_N": 2.5, "largest_longitudinal_g_mV_m_per_N": 78.5, "largest_thickness_coupling_k2_percent": 4.4, "largest_shear_thickness_coupling_k2_percent": 4.7, "largest_clamped_film_e31f_C_per_m2": 0.43, "largest_harvesting_figure_GPa": 2.0, "e_C_per_m2": {"e11": 0.72, "e12": -0.07, "e13": -0.02, "e15": -0.27, "e24": 0.04, "e26": -0.04, "e31": -0.06, "e32": 0.04, "e33": 0.02, "e35": -0.03}, "d_pC_per_N": {"d11": 7.8, "d12": -1.7, "d13": -3.6, "d15": -3.6, "d24": 1.8, "d26": -2.2, "d31": -1.1, "d32": 1.2, "d33": 0.2, "d35": -1.5}, "elastic_constants_GPa": {"C11": 132, "C12": 56.3, "C13": 67.5, "C22": 103, "C23": 68.6, "C33": 113, "C44": 46.1, "C55": 44.4, "C66": 31.1, "C15": -5.6, "C25": 23.5, "C35": 6.1, "C46": 18.5}}, "structure": {"cell": {"a": 7.17, "b": 9.272, "c": 4.909, "beta": 101.78}, "sites": [["Ca", "4b", 0, 0.1949, 0], ["Mn", "2a", 0.2696, 0, 0.5907], ["V", "2a", 0.7195, 0, 0.4127], ["O", "2a", 0.1206, 0, 0.2827], ["O", "2a", 0.4958, 0, 0.5069], ["O", "2a", 0.8861, 0, 0.712], ["O", "4b", 0.2386, 0.3502, 0.2216], ["O", "4b", 0.2611, 0.1503, 0.7746]], "relaxed_in": "r²SCAN+U (U = 1.7 eV on Mn and 1 eV on V)", "starting_structure": "a calculated one from the Open Quantum Materials Database"}, "ground_state": {"method": "r²SCAN+U", "program": "dft", "energy_above_hull_meV_per_atom": 98, "magnetic_order": "antiferromagnetic"}, "notes_on_the_results": {"notes": ["The longitudinal e is largest in size along (x, y, z) = (−0.97, 0.00, 0.22), at −0.79 C/m². Of that, −0.16 comes from the electrons with the atoms held, and −0.63 from the atoms' shifts, to which the vibration at 95 cm⁻¹ (95% O, by kinetic energy) gives −0.31.", "A plate's most nearly longitudinal thickness vibration has a coupling k² of up to 4.4%, with the plate's normal along (x, y, z) = (−0.99, 0.00, 0.15). Along it, the static permittivity with the cell held is 11.0, and the stiffness against stretching is 137 GPa. A shear thickness vibration's k² is up to 4.7%, with the normal along (x, y, z) = (0.90, 0.00, 0.44). Its motion is along (x, y, z) = (−0.48, 0.00, 0.88), with an e of 0.42 C/m² in size and a stiffness at zero field of 39.3 GPa. The static permittivity along that normal is 10.2.", "In a film that its substrate holds in the plane, the transverse coefficient e₃₁,f, which is the charge on its faces for a stretch in the plane, is up to 0.43 C/m² in size, with the film's normal along (x, y, z) = (−0.96, 0.00, 0.29). With that normal, e₃₁,f is +0.43 C/m² for a stretch along (x, y, z) = (0.29, 0.00, 0.96), against +0.34 for one across that. Of the +0.43, +0.16 comes from the electrons with the atoms held, and +0.27 from the atoms' shifts. The harvesting figure e₃₁,f²/ε is up to 2.0 GPa, with the normal along (x, y, z) = (0.57, 0.00, 0.82), where e₃₁,f is 0.42 C/m² in size and the film's relative permittivity is 9.6.", "In size, the largest longitudinal d is 8.2 pC/N, along (x, y, z) = (−0.99, 0.00, 0.13). The largest voltage coefficient g of a plate with electrodes on its faces, which is d over the free crystal's permittivity, both along its normal, is 78.5 mV m/N, along (x, y, z) = (−0.99, 0.00, 0.12). The largest shear coefficient of any cut is 10.1 pC/N in size, with the field along (x, y, z) = (0.89, 0.00, 0.45), and the shear in a plane that contains the field. The hydrostatic coefficient, which is the polarisation that an equal pressure on all sides gives, is 2.5 pC/N in size.", "For comparison, the crystal was relaxed again and calculated wholly in PBEsol, with a U of 3.9 eV on Mn and 2.4 eV on V. Its volume there is 1.1% smaller. Its gap on the k-mesh is then 1.70 eV. That gives a largest longitudinal e of 1.69 C/m² and d of 32.0 pC/N. That relaxation, and any run in PBEsol with phonons or Berry phases, count in this record's times, but not in its values."]}, "run_times": {"this_property": ["r²SCAN+U finite-difference Γ-point phonons with their ground state (22 atoms, 48 k-points, spin-polarised): 12 min on 16 vCPUs (Intel Xeon).", "r²SCAN+U single point with Berry-phase polarisation, 48 runs (22 atoms, 4×4×4 k-mesh, spin-polarised): 19 s to 2.5 min each on 16 vCPUs (Intel Xeon), summing to 30 min.", "HSE06 single point (22 atoms, 18 k-points, spin-polarised): 4.6 min on 16 vCPUs (Intel Xeon).", "HSE06 DFPT permittivity and Born charges with their ground state (22 atoms, 18 k-points, further k-points of its own for the field's response, spin-polarised): 4.7 min on 32 vCPUs (Intel Xeon).", "PBEsol+U single point, 4 runs (22 atoms, spin-polarised): from 13 s (18 k-points, light settings) to 26 s (36 k-points) on 4 vCPUs (Intel Xeon), summing to 77 s.", "PBEsol+U single point (22 atoms, 120 k-points, spin-polarised): 24 s on 16 vCPUs (Intel Xeon).", "PBEsol+U search for the lowest filling of the orbitals, 2 runs (22 atoms, 2×2×2 k-mesh, spin-polarised, light settings): 9 to 10 s each on 4 vCPUs (Intel Xeon).", "PBEsol+U relaxation (22 atoms, 36 k-points, spin-polarised, 7 steps): 25 s on 16 vCPUs (Intel Xeon).", "PBEsol+U single point with band energies, 3 runs (22 atoms, 120 k-points, spin-polarised): from 42 s (bands at 22 k-points) to 55 s (bands at 90 k-points) on 16 vCPUs (Intel Xeon), summing to 2.4 min.", "PBEsol+U DFPT Γ-point phonons, permittivity and Born charges with their ground state (22 atoms, 48 k-points, further k-points of its own for the field's response, spin-polarised): 2.2 min on 16 vCPUs (Intel Xeon).", "PBEsol+U single point with Berry-phase polarisation, 9 runs (22 atoms, 5×5×5 k-mesh, spin-polarised): 18 to 62 s each on 16 vCPUs (Intel Xeon), summing to 5.4 min.", "Together these used 18 vCPU-hours."]}}